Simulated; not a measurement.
{"formula": "Ce6PaS12", "space_group": "R-3", "property": "orbital make-up of the electronic states", "method": {"name": "r²SCAN+rVV10, with Löwdin's projections of the states", "program": "our DFT code", "known_error": "In our tests on 61 crystals, our DFT code and VASP agreed within 0.05 eV on a centre and 1 point on a share nine times in ten, but another choice of orbitals often changes a share by 10 to 60% of itself, and typically moves a centre by 0.1 eV, or by 0.3 for an early metal's d and 0.7 for a metal's p."}, "notes": ["Our DFT code projects the states on free atoms' orbitals, made orthogonal by Löwdin's method, and our own script averages over energy, so counts and shares are approximate.", "A shell's centre is the mean energy of the middle 80% of its filled states, over all its element's atoms, and its marks are the means around their 10% and 90% points. Its count includes its share of the bonds, so a formally empty shell has one too.", "Energies are from the Fermi level, and states are counted down to −12 eV, or −17 for Ce 5d, Pa 6d and S 3p. A shell may have gaps between its marks, so its centre is a mean and needn't be a level. Weight in a distant band can pull a mark far out, and the centre too.", "In reality the 5f states of Pa are much changed by spin–orbit coupling and by correlation, which are left out, so their figures are only a rough guide.", "Densities of states are of both spins, and are converged to about 5%, except beside narrow peaks and in dips. Those at the Fermi level are averaged over about 0.1 eV, so beside a steep edge they take in its tail.", "Most metals' empty p shells aren't projected on, so their neighbours' counts and shares take in part of that weight.", "The d shells of Ce and Pa are wide enough to take in part of the neighbours' states, so their weight in the filled states and at the Fermi level can be too high.", "These states are calculated without spin–orbit coupling, which would split Ce 4f.", "The remaining notes are on the crystal's structure and ground state.", "Few compounds of Pa have been made, so a missing competing phase is likelier than usual.", "r²SCAN leaves the 4f electron of trivalent Ce at the Fermi level, which can make an insulator a metal. A partly filled 4f shell has several states in r²SCAN, and a calculation can end in one that is up to 0.1 eV per atom above the lowest.", "r²SCAN+rVV10 can give a metal moments that are too large, or that the real one lacks, and can choose the wrong order."], "caution": "The crystal's structure or ground state is in some doubt; see the notes after the results.", "values": {"filled_shells": {"Ce 5d": {"electrons_per_atom": 1.8, "centre_eV": null, "lower_mark_eV": null, "upper_mark_eV": -2.1}, "Ce 4f": {"electrons_per_atom": 1.2, "centre_eV": -0.48, "lower_mark_eV": -2.5, "upper_mark_eV": 0.0}, "Pa 6d": {"electrons_per_atom": 2.7, "centre_eV": null, "lower_mark_eV": null, "upper_mark_eV": -2.6}, "Pa 5f": {"electrons_per_atom": 1.6, "centre_eV": -2.33, "lower_mark_eV": -3.4, "upper_mark_eV": -1.6}, "S 3p": {"electrons_per_atom": 4.5, "centre_eV": -2.89, "lower_mark_eV": -4.2, "upper_mark_eV": -1.7}}, "states_at_the_fermi_level_per_eV_per_atom": null, "mean_states_per_eV_per_atom_in_ranges_from_the_fermi_level": {"−1.5 to 0 eV": 0.29, "−0.3 to 0 eV": 0.88, "0 to 0.3 eV": 0.18, "0 to 1.5 eV": 1.25}, "shares_at_the_fermi_level_percent": {"Ce 4f": 97, "S 3p": 1, "Pa 5f": 1}, "states_at_the_fermi_level_per_eV_per_atom_of_its_element": null}, "structure": {"cell": {"a": 12.263, "c": 11.536}, "sites": [["Ce", "18f", 0.0468, 0.2652, 0.642], ["Pa", "3a", 0, 0, 0], ["S", "18f", 0.0334, 0.2192, 0.3964], ["S", "18f", 0.0484, 0.2039, 0.8844]], "relaxed_in": "r²SCAN+rVV10", "starting_structure": "a calculated one from the Alexandria database"}, "ground_state": {"method": "r²SCAN+rVV10", "program": "our DFT code", "energy_above_hull_meV_per_atom": 20, "magnetic_order": "ferromagnetic", "kind_of_order_is_decided_in_this_method": false}, "notes_on_the_results": {"notes": ["Part of Ce 5d lies far down, among the s bands, which pull its lower mark down to −12.3 eV, and can pull its centre too, which comes out at −4.23 eV, so neither is given as a value.", "Part of Pa 6d lies far down, among the s bands, which pull its lower mark down to −12.8 eV, and can pull its centre too, which comes out at −5.34 eV, so neither is given as a value.", "No value is given for the states at the Fermi level, since the states vary too steeply with energy there for an average to describe them.", "Within 1.5 eV of the Fermi level the density of states, per eV and atom and averaged over about 0.1 eV, is highest (4.52) at the upper end of that range. Unaveraged, it is under 0.002, as in a gap or a very light band, from about −1.36 to −0.11 eV.", "The remaining notes are on the crystal's structure and ground state.", "The magnetic order is undecided, since the lowest states are too close to rank with confidence.", "The ground state's Fermi level lies less than 0.1 eV below a gap of about 0.7 eV, with 1 hole between them for every 19 atoms."]}, "run_times": {"this_property": ["Our DFT code, r²SCAN+rVV10 single point with density of states (19 atoms, 5×5×5 k-mesh, 9×9×9 k-mesh for the density of states, spin-polarised): 10 min on 16 vCPUs (Intel Xeon)."]}}